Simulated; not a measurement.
{"formula": "Ag6InGa2", "space_group": "P-1", "property": "relaxed structure and formation energy", "method": {"name": "r²SCAN", "program": "dft", "known_error": "On alloys and other crystals with few anions or none in our tests, it missed measured formation enthalpies by 0.05 eV per atom and volumes by 1.5% on average. Its competing phases and elements may have used any of our builds. Put on one zero, their energies agreed within 0.13 meV per atom in nine of ten, but about one magnetic run in fifty ended in another state."}, "notes": ["DFT took every step of the relaxation. No distortion of lower symmetry was looked for, except any that an order of spins or orbitals brings, so the crystal may be unstable against one.", "The hull is built from a list of measured and predicted phases of these elements, in the same method. Most of those were relaxed by a learned potential and then loosely by DFT, which in a few left the potential's cell as it was.", "In our tests the cohesive energies of 22 transition metals missed by 0.4 eV per atom on average, and a compound carries its elements' errors in proportion.", "The states at the Fermi level are averaged over about 0.1 eV.", "A label such as Ag1 counts that element's sites, in the structure's order.", "The formation energy is relative to fcc Ag, tetragonal In and α-Ga.", "Our list of phases has no other structure of this formula, so none was compared."], "caution": "Some of these results are doubtful; see the notes after them.", "structure": {"cell": {"a": 5.09, "b": 5.361, "c": 7.036, "alpha": 78.44, "beta": 67.92, "gamma": 65.06}, "sites": [["Ag", "2i", 0.0279, 0.2306, 0.5652], ["Ag", "2i", 0.2298, 0.3853, 0.0959], ["Ag", "2i", 0.3971, 0.6536, 0.6732], ["In", "1a", 0, 0, 0], ["Ga", "2i", 0.4886, 0.8841, 0.2748]], "relaxed_in": "r²SCAN", "before_relaxation": {"source": "a calculated one from the Alexandria database", "space_group": "P-1", "cell": {"a": 5.039, "b": 5.295, "c": 6.893, "alpha": 80.74, "beta": 71.86, "gamma": 71.42}, "sites": [["Ag", "2i", 0.1062, 0.2246, 0.5549], ["Ag", "2i", 0.2395, 0.4103, 0.1027], ["Ag", "2i", 0.3383, 0.655, 0.6719], ["In", "1a", 0, 0, 0], ["Ga", "2i", 0.4372, 0.8755, 0.2512]]}}, "values": {"formation_energy_eV_per_atom": 0.012, "energy_above_hull_meV_per_atom": 43, "cohesive_energy_eV_per_atom": 2.8, "band_gap_eV": 0.0, "states_at_fermi_level_per_eV_per_atom": 0.22, "unenhanced_sommerfeld_coefficient_mJ_per_K2_per_mol_of_atoms": 0.53, "density_g_per_cm3": 9.29, "volume_Å3_per_atom": 17.9, "magnetic_order": "none", "dimensions_of_bonding": 3, "is_polar": false, "nearest_neighbours_Å": {"Ag–Ga": 2.67, "Ag–In": 2.81}, "neighbours": {"Ag1": "3 Ga (2 at 2.72 and 1 at 2.87 Å), 8 Ag at 2.78 to 3.12 Å and 1 In at 3.04 Å [anticuboctahedron]", "Ag2": "2 Ga at 2.73 and 2.81 Å, 7 Ag at 2.84 to 3.21 Å and 3 In (1 at 3.02, 1 at 3.05 and 1 at 3.44 Å)", "Ag3": "3 Ga (1 at 2.67, 1 at 2.78 and 1 at 2.89 Å), 1 In at 2.81 Å and 8 Ag at 2.82 to 3.06 Å [distorted anticuboctahedron]", "In": "10 Ag (8 at 2.81 to 3.05 and 2 at 3.44 Å) and 4 Ga (2 at 2.83 and 2 at 3.48 Å)", "Ga": "8 Ag at 2.67 to 2.89 Å and 2 In at 2.83 and 3.48 Å"}, "shortest_distances_of_other_pairs_Å": {"Ga–Ga": 3.69}, "lowest_mixture_of_other_formulas": [{"formula": "Ag3Ga", "space_group": "R3", "share_of_atoms": 0.444, "formation_energy_eV_per_atom": -0.014, "structure_is_by_analogy": true}, {"formula": "Ag3In", "space_group": "Pmmn", "share_of_atoms": 0.444, "formation_energy_eV_per_atom": -0.054, "structure_is_by_analogy": true}, {"formula": "Ga", "share_of_atoms": 0.111}], "energy_above_that_mixture_meV_per_atom": 43}, "notes_on_the_results": {"notes": ["Started from a learned potential's guess instead, DFT relaxes the crystal into another form, which isn't clearly lower.", "No lower state came from starting with parallel spins."]}, "run_times": {"relaxation_and_ground_state": ["The learned potential PET-MAD, first guess at the structure, which DFT may not use (9 atoms): 17 s on 4 vCPUs (AMD EPYC).", "r²SCAN single point, 3 runs (9 atoms): from 22 s (60 k-points, spin-polarised) to 22 s (224 k-points, light settings) on 4 vCPUs (AMD EPYC), summing to 66 s.", "r²SCAN single point, 7 runs (9 atoms): from 8 s (245 k-points, light settings) to 22 s (600 k-points) on 16 vCPUs (AMD EPYC), summing to 99 s.", "r²SCAN relaxation, 6 runs (9 atoms): from 11 s (100 k-points, 5 steps) to 40 s (600 k-points, 5 steps) on 16 vCPUs (AMD EPYC), summing to 2.6 min.", "r²SCAN single point with band energies (9 atoms, 280 k-points, bands at 725 k-points): 18 s on 16 vCPUs (AMD EPYC).", "Together these used 78 vCPU-minutes."]}}